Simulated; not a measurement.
{"formula": "Cs3Ce2AgSe6", "space_group": "C2/m", "property": "spin–orbit splittings at the band edges", "method": {"name": "r²SCAN with spin–orbit coupling", "program": "dft", "known_error": "In our tests on 11 semiconductors with no atom heavier than tellurium, r²SCAN's split-off energies were typically 5% under the measured ones (in Carrier and Wei, arXiv:cond-mat/0403409), while its gaps are usually too narrow, and its spin splittings have had only one test against measurement (Sakano et al., arXiv:1205.3005)."}, "notes": ["The bands, and so the gap, were made self-consistent with spin–orbit coupling, with no atom moved.", "The crystal has an inversion, which with time reversal keeps every level twofold, so no band's spins are split.", "Coordinates of k are in the reciprocal axes of the conventional cell.", "The remaining notes are on the crystal's structure and ground state.", "r²SCAN leaves the 4f electron of trivalent Ce at the Fermi level, which can make an insulator a metal. A partly filled 4f shell has several states in r²SCAN, and a calculation can end in one that is up to 0.1 eV per atom above the lowest.", "r²SCAN+rVV10 puts Cu's and Ag's filled d levels too high, so such a compound's gap is typically 0.6 to 1.1 eV too narrow, and can close."], "caution": "The crystal's structure or ground state is in some doubt; see the notes after the results.", "structure": {"cell": {"a": 7.346, "b": 12.81, "c": 8.616, "beta": 106.19}, "sites": [["Cs", "2a", 0, 0, 0], ["Cs", "4g", 0, 0.3431, 0], ["Ag", "2d", 0, 0.5, 0.5], ["Ce", "4h", 0, 0.1672, 0.5], ["Se", "4i", 0.2183, 0, 0.6819], ["Se", "8j", 0.2373, 0.3251, 0.6906]], "relaxed_in": "r²SCAN+rVV10", "starting_structure": "a calculated one from the Alexandria database"}, "values": {"r²SCAN_gap_without_the_coupling_eV": 0.79, "r²SCAN_gap_with_the_coupling_eV": 0.71, "valence_top_at": "near k = (0.17, 0, −0.33)", "conduction_bottom_at": "near k = (0.04, 0.21, 0.46)", "valence_spin_splitting_meV": 0, "valence_spin_splitting_coefficient_α_eV_Å": 0, "conduction_spin_splitting_meV": 0, "conduction_spin_splitting_coefficient_α_eV_Å": 0}, "ground_state": {"method": "r²SCAN+rVV10", "program": "dft", "energy_above_hull_meV_per_atom": 77, "magnetic_order": "none"}, "notes_on_the_results": {"notes": ["Without the coupling, neither edge is a threefold level that lies clear of the other bands, so no split-off energy is given.", "The remaining notes are on the crystal's structure and ground state.", "Its Ce comes out tetravalent, with no moment, which is doubtful in a compound without N, O, F or Cl: in our tests Ce was trivalent in all 30 such compounds that had a gap and a measured structure, though most of their formulas ask for that. So the real crystal, if it exists, may have moments on Ce, and then a narrower gap or none, whatever the method's usual error."]}, "run_times": {"this_property": ["r²SCAN single point, 2 runs (12 atoms): 18 s (3×3×3 k-mesh) and 38 s (100 k-points) on 4 vCPUs (Intel Xeon).", "r²SCAN single point with band energies, 2 runs (12 atoms, 80 k-points): 20 s (bands at 49 k-points) and 32 s (bands at 111 k-points) on 16 vCPUs (Intel Xeon).", "r²SCAN+SOC single point with band energies (12 atoms, 45 k-points, with a search for the band edges over many further k-points): 29 s on 16 vCPUs (Intel Xeon).", "Together these used 25 vCPU-minutes."]}}